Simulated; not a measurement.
{"formula": "VMnAl2", "space_group": "F-43m", "property": "Bader charges", "method": {"name": "r²SCAN, with Bader's analysis of the density", "program": "our DFT code", "known_error": "In our tests on over 100 crystals, our DFT code's and VASP's mean charges of an element differed by 0.01 e in the median, and by about 0.3 e at most, in perchlorates, where our DFT code's match a calculation with all the electrons."}, "notes": ["Sites are numbered by element in the order of the structure's list, and are given only where an element's atoms differ by 0.05 e or more.", "A Bader charge is not an oxidation state: in a salt it's usually smaller, and in an alloy it also counts how the atoms share the space.", "Our own script averages the atoms' charges, and gives any maximum of the density on a bond between two like atoms of a non-metal or metalloid to those atoms.", "Electrons between the atoms, as in an electride, count as an atom's unless the density has a maximum there.", "The remaining notes are on the crystal's structure and ground state.", "r²SCAN can give a metal moments that are too large, or that the real one lacks, and can choose the wrong order."], "values": {"mean_charges_e": {"V": 0.3, "Mn": -0.75, "Al": 0.22}, "charges_of_unlike_sites_e": {"Al1": 0.41, "Al2": 0.03}, "mean_basin_volumes_Å3": {"V": 13.1, "Mn": 16.2, "Al": 13.1}}, "structure": {"cell": {"a": 6.058}, "sites": [["V", "4a", 0, 0, 0], ["Mn", "4c", 0.25, 0.25, 0.25], ["Al", "4b", 0.5, 0.5, 0.5], ["Al", "4d", 0.75, 0.75, 0.75]], "relaxed_in": "r²SCAN", "starting_structure": "a calculated one from the Open Quantum Materials Database"}, "ground_state": {"method": "r²SCAN", "program": "our DFT code", "energy_above_hull_meV_per_atom": 59, "magnetic_order": "ferrimagnetic"}, "run_times": {"this_property": ["Our DFT code, r²SCAN single point with Bader charges (4 atoms, 16×16×16 k-mesh, spin-polarised): 46 s on 4 vCPUs (AMD EPYC)."]}}